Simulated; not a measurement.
{"formula": "Tl2PbBr4", "space_group": "Pbam", "property": "effective masses", "method": {"name": "r²SCAN+rVV10 without spin–orbit coupling or phonons, as the bare bands' conductivity masses, averaged over each edge's carriers at 300 K", "program": "The DFT code and BoltzTraP2 26.3.1", "known_error": "Without spin–orbit coupling, masses in compounds of Tl, Pb, Bi, Po or At can be far off, and in our tests on two lead chalcogenides were about four times the measured ones or more."}, "notes": ["A carrier's mass is the harmonic mean over directions.", "The distance to the next band is the least at one k-point, among the states within 0.1 eV of the edge.", "Spin–orbit coupling on its heavy atoms can change the masses markedly.", "Coordinates of k are in the reciprocal axes of the conventional cell.", "The remaining notes are on the crystal's structure and ground state.", "Without spin–orbit coupling, the gap in r²SCAN+rVV10 of a halide of Tl or Pb is typically about 10% too narrow.", "With spin–orbit coupling a gap in r²SCAN+rVV10 is usually too narrow, so it needn't be nearer the real one than the gap without."], "values": {"electron_mass_mₑ": 0.6, "electron_masses_by_direction_mₑ": {"along c": 0.33, "along a": 0.69, "along b": 2.1}, "electron_density_of_states_mass_mₑ": 1.2, "effective_density_of_conduction_states_at_300_K_per_cm3": 3.1e+19, "conduction_bottom_at": "zone-boundary point k = (0.5, 0.5, 0)", "distance_to_the_next_conduction_band_eV": 0.0, "hole_mass_mₑ": 0.83, "hole_masses_by_direction_mₑ": {"along c": 0.61, "along a": 0.76, "along b": 1.5}, "hole_density_of_states_mass_mₑ": 0.99, "effective_density_of_valence_states_at_300_K_per_cm3": 2.5e+19, "valence_top_at": "Γ", "distance_to_the_next_valence_band_eV": 0.03}, "structure": {"cell": {"a": 8.361, "b": 13.059, "c": 4.563}, "sites": [["Tl", "4g", 0.089, 0.3193, 0], ["Pb", "2b", 0, 0, 0.5], ["Br", "4g", 0.2265, 0.0582, 0], ["Br", "4h", 0.1349, 0.7878, 0.5]], "relaxed_in": "r²SCAN+rVV10", "starting_structure": "a guess, made by putting other elements into another crystal's structure, and relaxing or resizing it with learned potentials"}, "ground_state": {"method": "r²SCAN+rVV10", "program": "dft", "energy_above_hull_meV_per_atom": 27, "magnetic_order": "none"}, "notes_on_the_results": {"notes": ["Two bands meet at the conduction bottom, to within 5 meV."]}, "run_times": {"this_property": ["r²SCAN+rVV10 single point with band energies, 6 runs (14 atoms, 24 k-points): from 10 s (bands at 30 k-points) to 32 s (bands at 320 k-points) on 16 vCPUs (Intel Xeon), summing to 1.9 min.", "BoltzTraP2, band interpolation and Boltzmann transport (14 atoms, 6 bands, 451 irreducible k-points): 11 s on 4 vCPUs (AMD EPYC).", "Together these used 32 vCPU-minutes."]}}